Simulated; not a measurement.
{"formula": "AgMgPdF6", "space_group": "C2/c", "property": "effective masses", "method": {"name": "r²SCAN without spin–orbit coupling or phonons, as the bare bands' conductivity masses, averaged over each edge's carriers at 300 K", "program": "The DFT code and BoltzTraP2 26.3.1"}, "notes": ["A carrier's mass is the harmonic mean over directions.", "The distance to the next band is the least at one k-point, among the states within 0.1 eV of the edge.", "A density-of-states mass is that of one band with both spins which would hold as many carriers.", "The moments are held in their order, which a real crystal may have lost at 300 K. Another order, even of nearly the same energy, can halve or double a heavy mass.", "Coordinates of k are in the reciprocal axes of the conventional cell.", "The remaining notes are on the crystal's structure and ground state.", "r²SCAN can choose the wrong magnetic order, or give one to a crystal that really has none."], "caution": "Some of these results are doubtful; see the notes after them.", "values": {"electron_mass_mₑ": 5.4, "electron_masses_by_direction_mₑ": {"along b": 3.6, "at 4° from [10−1]": 4.5, "at 29° from [101]": 18}, "electron_density_of_states_mass_mₑ": 5.4, "effective_density_of_conduction_states_at_300_K_per_cm3": 3.2e+20, "conduction_bottom_at": "zone-boundary point k = (0, 1, 0)", "distance_to_the_next_conduction_band_of_its_spin_eV": 0.0, "distance_to_the_conduction_bottom_of_the_other_spin_eV": 0.6, "hole_mass_mₑ": 2.9, "hole_masses_by_direction_mₑ": {"at 13° from [101]": 1.6, "along b": 4.0, "at 21° from [10−1]": 6.5}, "hole_density_of_states_mass_mₑ": 2.1, "effective_density_of_valence_states_at_300_K_per_cm3": 7.5e+19, "valence_top_at": "Γ", "distance_to_the_next_valence_band_of_its_spin_eV": 0.11, "distance_to_the_valence_top_of_the_other_spin_eV": 0.33}, "structure": {"cell": {"a": 5.424, "b": 9.112, "c": 10.096, "beta": 90.45}, "sites": [["Ag", "4a", 0, 0, 0], ["Mg", "4e", 0, 0.3252, 0.25], ["Pd", "4e", 0, 0.6611, 0.25], ["F", "8f", 0.1401, 0.4962, 0.1466], ["F", "8f", 0.1574, 0.1801, 0.1366], ["F", "8f", 0.1765, 0.1842, 0.6479]], "relaxed_in": "r²SCAN", "starting_structure": "a calculated one from the Alexandria database"}, "ground_state": {"method": "r²SCAN", "program": "dft", "energy_above_hull_meV_per_atom": 66, "magnetic_order": "ferromagnetic", "kind_of_order_is_decided_in_this_method": null}, "notes_on_the_results": {"notes": ["The gap of these bands, 0.29 eV, is well under HSE06's, 1.58, so their edges may be other states than the real ones, or have other shapes.", "The remaining notes are on the crystal's structure and ground state.", "The crystal's relaxation began in space group P-31c with 18 atoms in the primitive cell, and didn't keep that symmetry.", "Without a U, the gap in r²SCAN of a compound with moments on an open d shell can be several times too narrow.", "An antiferromagnet with a longer period may be lower."], "on_the_method": {"known_error": "We have no test on magnets or on bands as narrow as its electrons', whose masses depend strongly on the functional, and whose real carriers often hop as small polarons."}}, "run_times": {"this_property": ["r²SCAN single point with band energies, 2 runs (18 atoms, 180 k-points, spin-polarised): 85 s (bands at 46 k-points) and 1.7 min (bands at 60 k-points) on 4 vCPUs (Intel Xeon).", "r²SCAN single point with band energies, 4 runs (18 atoms, 180 k-points, spin-polarised): from 38 s (bands at 259 k-points) to 19 min (bands at 320 k-points) on 16 vCPUs (Intel Xeon), summing to 23 min.", "BoltzTraP2, band interpolation and Boltzmann transport (18 atoms, 6 bands, 623 irreducible k-points): 45 s on 4 vCPUs (AMD EPYC).", "Together these used 6.4 vCPU-hours."]}}